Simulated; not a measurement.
{"formula": "RbTaO3", "space_group": "C2/m", "property": "band gap under pressure", "method": {"name": "r²SCAN, from cells of slightly less and more volume with the shape and atoms relaxed, at 0 K", "program": "dft", "known_error": "In our tests of r²SCAN on nine mostly stiff crystals without moments, the gap's dE/d ln V was on average 1.0 eV from the measured one and its dE/dP 7 meV per GPa, though a soft crystal's error per GPa can be many times that."}, "notes": ["The slopes leave out spin–orbit coupling, which can change them.", "The remaining notes are on the crystal's structure and ground state.", "In a wide-gap oxide of Ti, V, Nb, Ta, Mo or W, the gap in r²SCAN is typically 0 to 15% below the measured edge of absorption, by our tests."], "values": {"gap_slope_with_pressure_meV_per_GPa": 21.2, "gap_slope_with_log_volume_eV": -1.51, "least_direct_gap_slope_with_log_volume_eV": -1.49, "hydrostatic_bulk_modulus_GPa": 71.2}, "structure": {"cell": {"a": 9.614, "b": 8.52, "c": 8.169, "beta": 95.06}, "sites": [["Rb", "4g", 0, 0.234, 0], ["Rb", "4i", 0.3382, 0, 0.2608], ["Ta", "4h", 0, 0.1894, 0.5], ["Ta", "4i", 0.2604, 0, 0.6959], ["O", "4i", 0.1227, 0, 0.448], ["O", "4i", 0.3315, 0, 0.909], ["O", "8j", 0.1135, 0.34, 0.3977], ["O", "8j", 0.1197, 0.1672, 0.7111]], "relaxed_in": "r²SCAN", "starting_structure": "a measured one from the Crystallography Open Database"}, "ground_state": {"method": "r²SCAN", "program": "dft", "energy_above_hull_meV_per_atom": 0, "band_gap_eV": 4.12, "band_gap_with_spin_orbit_eV": 4.09, "magnetic_order": "none"}, "notes_on_the_results": {"notes": ["With 2% less and more volume (steps of 0.02 in ln V), and the shape and atoms relaxed, the pressure changes by +1.53 and −1.32 GPa, which is a bulk modulus of 71.2 GPa. Each 1% of volume changes a by 0.16%, b by 0.20% and c by 0.60%, and the angles too.", "The r²SCAN gap changes by +29 meV when squeezed and by −32 meV when stretched, so dE/d ln V is −1.51 eV and dE/dP is 21.2 meV per GPa.", "The least direct gap changes by +29 meV when squeezed and by −30 meV when stretched, so its dE/d ln V is −1.49 eV and its dE/dP is 20.9 meV per GPa."]}, "run_times": {"this_property": ["r²SCAN relaxation in a fixed cell, 9 runs (20 atoms, 128 k-points): from 16 s (4 steps) to 27 s (6 steps) on 16 vCPUs (AMD EPYC), summing to 3.4 min.", "r²SCAN single point with band energies, 3 runs (20 atoms, 32 k-points): from 8 s to 9 s (both of those: bands at 43 k-points) on 16 vCPUs (AMD EPYC), summing to 26 s.", "Together these used 62 vCPU-minutes."]}}